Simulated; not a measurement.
{"formula": "CaCuGe2O6", "space_group": "C2/c", "property": "refractive index and optical absorption", "method": {"name": "r²SCAN by independent particles, moved to HSE06's gap, without excitons, local fields, phonons or spin–orbit coupling", "program": "dft", "known_error": "We have no test on magnets, and in our tests on 54 other crystals with direct gaps over 1.2 eV, it missed the refractive index measured below the gap by 3% on average."}, "notes": ["The onsets share the error of HSE06's gap. In our tests on nine magnetic oxides of copper, HSE06's gap was always wider than the measured one, by 1.4 eV on average.", "Coordinates of k are in the reciprocal axes of the conventional cell.", "The remaining notes are on the crystal's structure and ground state.", "A real form can lie above another if it is made at high pressure or temperature. DFT can also misrank two forms, as r²SCAN puts rutile above anatase, and hcp Co above bcc.", "r²SCAN can choose the wrong magnetic order, or give one to a crystal that really has none."], "caution": "Some of these results are doubtful; see the notes after them.", "structure": {"cell": {"a": 10.281, "b": 9.068, "c": 5.373, "beta": 107.49}, "sites": [["Ca", "4e", 0, 0.197, 0.25], ["Cu", "4e", 0, 0.5955, 0.25], ["Ge", "8f", 0.2181, 0.0988, 0.7879], ["O", "8f", 0.105, 0.4055, 0.1171], ["O", "8f", 0.1422, 0.2623, 0.6626], ["O", "8f", 0.1428, 0.028, 0.0226]], "relaxed_in": "r²SCAN", "starting_structure": "a measured one from the Crystallography Open Database"}, "values": {"refractive_index_at_long_wavelengths": 1.79, "electronic_permittivity": 3.22, "refractive_index_at_589_nm": 1.82, "refractive_index_at_589_nm_by_polarisation": {"at 24° from c": 1.8, "along b": 1.8, "at 41° from a": 1.86}, "birefringence_at_long_wavelengths": 0.061, "birefringence_at_589_nm": 0.066, "abbe_number": 39, "onset_of_direct_absorption_at_1_per_μm_eV": 3.8, "onset_above_band_gap_eV": 0.23, "onset_of_direct_absorption_at_10_per_μm_eV": 3.86, "direct_absorption_at_589_nm_per_μm": 0, "efficiency_of_an_ideal_solar_cell_0.5_μm_thick_by_direct_absorption_percent": 0.2}, "ground_state": {"method": "r²SCAN", "program": "dft", "energy_above_hull_meV_per_atom": 49, "magnetic_order": "antiferromagnetic"}, "notes_on_the_results": {"notes": ["Every transition is moved up by 2.70 eV, which makes the least direct gap 3.80 eV, as in HSE06. The band gap in HSE06 is 3.57 eV, and without phonons nothing is absorbed between the two.", "The transition across r²SCAN's least direct gap, at the zone-boundary point k = (1, 0, 0), is forbidden or nearly so: its Kane energy 2|p|²/m is under 0.01 eV. No transition at that point up to 3.0 eV higher has a mean Kane energy of 1 eV. But absorption is strong just above that gap, so the transition across the least direct gap doesn't describe the edge.", "Up to 11 eV, the mean ε₂, smoothed, has 5 peaks, of which the lowest in energy and the most prominent are 0.47 at 3.9 eV, 0.69 at 4.5 eV, 0.80 at 5.0 eV and 1.0 at 6.2 eV.", "The shift exceeds the gap that it corrects, so the strength of the absorption near the edge is uncertain. Where that absorption is strong, the index is uncertain too, even at long wavelengths. In a magnet one shift for all transitions is crude, and those within an ion's own shell, which colour many such crystals, are missing.", "The remaining notes are on the crystal's structure and ground state.", "Another structure of this formula, a measured one (COD 2100248) in space group P2_1/c, lies 12 meV per atom below the crystal.", "Without a U, the gap in r²SCAN of a compound with moments on an open d shell can be several times too narrow."]}, "run_times": {"this_property": ["HSE06 single point with band energies (20 atoms, 36 k-points, bands at 1 k-point, spin-polarised): 87 s on 16 vCPUs (AMD EPYC).", "r²SCAN single point with independent-particle optics, 2 runs (20 atoms, 168 k-points, spin-polarised): 63 s (1 k-point for the optics, 36 empty bands) and 9.7 min (65 empty bands) on 16 vCPUs (AMD EPYC).", "Together these used 3.2 vCPU-hours."]}}